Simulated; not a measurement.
{"formula": "RbKRhF6", "space_group": "P3m1", "property": "a calculation that gave no result", "of": {"calculation": "magnetocrystalline anisotropy", "settings": {"functional": "r2SCAN", "self-consistent": false}}, "method": {"name": "magnetocrystalline anisotropy, for the crystal as relaxed in r²SCAN", "program": "dft"}, "notes": ["The remaining notes are on the crystal's structure and ground state.", "r²SCAN can choose the wrong magnetic order, or give one to a crystal that really has none."], "caution": "The crystal's structure or ground state is in some doubt; see the notes after the results.", "structure": {"cell": {"a": 5.824, "c": 4.701}, "sites": [["Rb", "1a", 0, 0, 0], ["K", "1b", "1/3", "2/3", 0.4254], ["Rh", "1c", "2/3", "1/3", 0.7118], ["F", "3d", 0.5071, 0.4929, 0.9359], ["F", "3d", 0.8246, 0.1754, 0.4844]], "relaxed_in": "r²SCAN", "starting_structure": "a calculated one from the Alexandria database"}, "ground_state": {"method": "r²SCAN", "program": "dft", "energy_above_hull_meV_per_atom": 4, "magnetic_order": "antiferromagnetic"}, "notes_on_the_results": {"notes": ["The anisotropy is not settled, since the spins' response to spin–orbit coupling could not be solved in second variation. Self-consistent runs, which don't need that response, weren't made.", "The remaining notes are on the crystal's structure and ground state.", "Without a U, the gap in r²SCAN of a compound with moments on an open d shell can be several times too narrow.", "The ground state leaves out spin–orbit coupling, which is strong on Rh, and can change or remove the moments, and with them the order and any gap."]}, "run_times": {"this_calculation": ["r²SCAN single point with force-theorem magnetic anisotropy, stopped by an error (18 atoms, 75 k-points, spin-polarised): 50 s on 16 vCPUs (Intel Xeon).", "r²SCAN single point (18 atoms, 75 k-points, spin-polarised): 49 s on 4 vCPUs (Intel Xeon).", "pymatgen, Ewald sums of magnetic dipoles: 1 s on 4 vCPUs (Intel Xeon).", "Together these used 17 vCPU-minutes."]}}